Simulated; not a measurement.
{"series": "on α-cristobalite SiO₂(101) with 4.9 single silanols per nm²: first SiH(NMe₂)₃ binds at O–H and loses NMe₂ as HNMe₂; and in this step the radical R replaces the grafted group's NMe₂, which leaves as a radical", "what_changes": "the radical R", "about": "These values are gathered from the members' own records, and the series may have further members that aren't given here. A pair of members is compared in the methods that have both. The methods disagree on it if two put it in opposite orders, each by more than any stated margin, and it's otherwise too close to tell if one is within that margin. Signs are counted likewise. A percentage is null where the mean size is within the margin. Agreement between methods doesn't show that they're right.", "quantities": [{"quantity": "the reaction energy, in eV", "methods_and_checks": [{"for": ["O"], "about": "Plane-wave PAW DFT on slabs in VASP 6.6.1, with no zero-point terms. A learned potential proposed the structures, r²SCAN+rVV10 converged them, and any other method is a single point on those. This sort of step hasn't been checked against measurements. Where 17 of our saddles' energies from the gas were set against experiments, mostly for small molecules on silicon and metals, r²SCAN+rVV10 was off by 0.38 eV on average (70% of their mean size), and too low in 16. On the same structures the error was 0.30 eV (55%) in rev-vdW-DF2, 0.28 eV (51%) in RPBE. These checks, and any counts of repeated searches, are from calculations in our DFT code, another code. On our DFT code's structures for 81 cases, VASP's barriers and energies differed from that code's by a mean 0.016 eV in r²SCAN+rVV10 (1.4% of their mean size), by 0.009 eV or less in HSE06-D3(BJ) and RPBE (under 1%), and by 0.031 eV in rev-vdW-DF2 (3%). In the 38 quickest of 64 cases that were repeated whole, r²SCAN+rVV10's values differed by a median 0.013 eV (1%). But three of those searches ended with another path or site, and had values up to fourfold, or 1.5 eV, apart. RPBE has no dispersion term, so can put a state that dispersion binds, as it does a large adsorbed molecule, far too high. The methods' agreement is therefore also counted without it."}, {"for": ["OH"], "about": "Plane-wave PAW DFT on slabs in VASP 6.6.1, with no zero-point terms. A learned potential proposed the structures, r²SCAN+rVV10 converged them, and any other method is a single point on those. This sort of step hasn't been checked against measurements. Where 17 of our saddles' energies from the gas were set against experiments, mostly for small molecules on silicon and metals, r²SCAN+rVV10 was off by 0.38 eV on average (70% of their mean size), and too low in 16. On the same structures the error was 0.30 eV (55%) in rev-vdW-DF2, 0.28 eV (51%) in RPBE. These checks, and any counts of repeated searches, are from calculations in our DFT code, another code. On our DFT code's structures for 81 cases, VASP's barriers and energies differed from that code's by a mean 0.016 eV in r²SCAN+rVV10 (1.4% of their mean size), by 0.009 eV or less in HSE06-D3(BJ) and RPBE (under 1%), and by 0.031 eV in rev-vdW-DF2 (3%). In the 38 quickest of 64 cases that were repeated whole, r²SCAN+rVV10's values differed by a median 0.013 eV (1%). But three of those searches ended with another path or site, and had values up to fourfold, or 1.5 eV, apart. RPBE has no dispersion term, so can put a state that dispersion binds, as it does a large adsorbed molecule, far too high. The methods' agreement is therefore also counted without it. A value “on a cluster” is a hybrid's on the slab, corrected to the named method on a cluster that is cut from it, and so isn't independent of that hybrid's."}], "members": [{"member": "O", "r²SCAN+rVV10": -2.15, "HSE06-D3(BJ)": -1.77, "rev-vdW-DF2": -2.12, "RPBE": -2.26}, {"member": "OH", "note": "Its own record lists a doubt.", "r²SCAN+rVV10": -1.64, "HSE06-D3(BJ)": -1.51, "rev-vdW-DF2": -1.58, "RPBE": -1.9}], "agreement": {"margin": 0.03, "all methods but RPBE": {"on_each_member's_sign": {"agree": 2, "disagree": 0}, "on_each_pair's_order": {"agree": 1, "disagree": 0}}, "all methods": {"on_each_member's_sign": {"agree": 2, "disagree": 0}, "on_each_pair's_order": {"agree": 1, "disagree": 0}}, "HSE06-D3(BJ) against r²SCAN+rVV10": {"on_each_member's_sign": {"agree": 2, "disagree": 0}, "on_each_pair's_order": {"agree": 1, "disagree": 0}, "mean_difference": 0.255, "mean_absolute_difference_as_percent_of_the_mean_size": 13.5, "mean_absolute_difference_in_changes_between_members_as_percent_of_their_mean_size": 49.0}, "rev-vdW-DF2 against r²SCAN+rVV10": {"on_each_member's_sign": {"agree": 2, "disagree": 0}, "on_each_pair's_order": {"agree": 1, "disagree": 0}, "mean_difference": 0.045, "mean_absolute_difference_as_percent_of_the_mean_size": 2.4, "mean_absolute_difference_in_changes_between_members_as_percent_of_their_mean_size": 5.9}, "RPBE against r²SCAN+rVV10": {"on_each_member's_sign": {"agree": 2, "disagree": 0}, "on_each_pair's_order": {"agree": 1, "disagree": 0}, "mean_difference": -0.185, "mean_absolute_difference_as_percent_of_the_mean_size": 9.8, "mean_absolute_difference_in_changes_between_members_as_percent_of_their_mean_size": 29.4}}}]}